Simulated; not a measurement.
{"formula": "BS", "space_group": "P-3m1", "property": "one free layer's structure and bands, and the energy to peel it off the crystal", "method": {"name": "r²SCAN+rVV10, with HSE06 for the gap that is marked so", "program": "dft", "known_error": "In our tests its exfoliation energies lay within the wide scatter of measurements for three crystals and 35% under the one measurement for a fourth, the gaps of 11 monolayers were on average a fifth narrower than tunnelling spectra give on a substrate (which itself narrows them), and the ionisation energies of three dichalcogenides were within 0.15 eV of the usual values on a substrate, so that with the narrow gaps their affinities came out 0.4 to 0.6 eV too large, while wide-gap BN's ionisation energy was 1.5 eV too small. Those tests were all without HSE06."}, "notes": ["Here k is in the reciprocal vectors of the layer's cell.", "The layer's values leave out spin–orbit coupling.", "The shortest contact between the crystal's layers is S–S.", "The layer was relaxed with about 14 Å of vacuum between its images, keeping its symmetry, and wasn't tested for distortions or unstable vibrations. Its cell is converged to about 0.3% by its stress, with any steps made between relaxations in fixed cells.", "The space group and the ground state are the bulk crystal's, as are the sizes of the errors in the later notes, though their warnings about the method hold for the layer too.", "The remaining notes are on the crystal's structure and ground state.", "The gap in r²SCAN+rVV10 is typically 20 to 30% too narrow, by our tests."], "caution": "Some of these results are doubtful; see the notes after them.", "structure": {"free_layer": {"layer_group_in_its_standard_setting": "p-3m1", "cell": {"a": 3.051, "b": 3.051, "gamma": 120.0}, "columns": ["element", "x", "y", "height_Å"], "atoms": [["B", 0.0, 0.0, -0.849], ["B", 0.0, 0.0, 0.849], ["S", 0.3333, 0.6667, -1.684], ["S", 0.6667, 0.3333, 1.684]], "relaxed_in": "r²SCAN+rVV10"}, "bulk_crystal": {"cell": {"a": 3.051, "c": 6.908}, "sites": [["B", "2c", 0, 0, 0.1229], ["S", "2d", "1/3", "2/3", 0.2437]], "relaxed_in": "r²SCAN+rVV10", "starting_structure": "a calculated one from the Alexandria database"}}, "values": {"exfoliation_energy_meV_per_Å2": 16.7, "exfoliation_energy_meV_per_atom": 34, "exfoliation_energy_from_a_better_stacking_meV_per_Å2": 18.2, "layer_band_gap_eV": 3.24, "layer_gap_is_direct": false, "layer_least_direct_gap_eV": 3.82, "layer_valence_top_at": "a point near k = (0.05, 0.03)", "layer_conduction_bottom_at": "M", "layer_band_gap_hse06_eV": 3.98, "layer_ionisation_energy_eV": 6.13, "layer_electron_affinity_eV": 2.88, "layer_magnetic_order": "none", "layer_thickness_between_outermost_nuclei_Å": 3.37, "layer_strain_when_freed_percent": 0.0, "layer_spacing_in_the_crystal_Å": 6.91, "shortest_contact_between_layers_Å": 3.95}, "ground_state": {"method": "r²SCAN+rVV10", "program": "dft", "energy_above_hull_meV_per_atom": 0, "magnetic_order": "none"}, "notes_on_the_results": {"notes": ["By an estimate from runs of rigid layers, the crystal would gain 1.4 meV/Å² by sliding its layers to another stacking.", "Where the edges lie is less sure than the gap, since other valleys may come close.", "In HSE06, by the DFT code, at the same positions and without spin–orbit coupling, the layer's gap is 3.98 eV, indirect by 0.61 eV. The crystal's gap in HSE06 is 3.03 eV."]}, "run_times": {"this_property": ["r²SCAN+rVV10 single point, 6 runs (4 atoms): from 4 s to 6 s (both of those: 256 k-points) on 4 vCPUs (AMD EPYC), summing to 28 s.", "r²SCAN+rVV10 relaxation in a fixed cell, 2 runs (4 atoms, 64 k-points, cell with vacuum): 6 s (2 steps) and 6 s (3 steps) on 4 vCPUs (AMD EPYC).", "r²SCAN+rVV10 single point with band energies, 3 runs (4 atoms, 64 k-points, cell with vacuum): from 5 s (bands at 12 k-points) to 8 s (bands at 71 k-points) on 4 vCPUs (AMD EPYC), summing to 19 s.", "HSE06 single point with band energies, 3 runs (4 atoms): from 6 s (36 k-points, bands at 3 k-points, cell with vacuum) to 8 s (243 k-points, bands at 2 k-points) on 16 vCPUs (AMD EPYC), summing to 22 s.", "Together these used 9.8 vCPU-minutes."]}}